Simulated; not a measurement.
{"formula": "HfFeSb", "space_group": "P-62m", "property": "electric field gradients and quadrupole couplings", "method": {"name": "r²SCAN", "program": "dft", "known_error": "In our tests on 74 crystals, none a known magnet or with a U, 83 quadrupole couplings lay typically 10% from the measured ones, but small ones can be far off, and in four salts with nearly degenerate d orbitals Fe's Mössbauer splittings were mostly 1.6 to 3 times too large."}, "notes": ["The gradients are for atoms at rest. Vzz is the tensor's principal value of largest size. A coupling is the size of eQVzz/h, for the isotope's tabulated quadrupole moment Q (Stone, IAEA, INDC(NDS)-0833, 2021). A site's number counts its element's sites in the structure's order.", "Spin–orbit coupling is left out, which can move the gradients at and beside Hf and Sb. In our tests it moved some heavy elements' by next to nothing, and Bi's in Bi₂Se₃ by over half.", "The remaining notes are on the crystal's structure and ground state.", "r²SCAN puts the magnetic metals Cr, Fe and Co too low in energy beside many of their compounds, so one that has been made can seem unstable, most of all where that element is among its competing phases.", "r²SCAN can give a metal moments that are too large, or that the real one lacks, and can choose the wrong order."], "caution": "Some of these results are doubtful; see the notes after them.", "structure": {"cell": {"a": 7.003, "c": 3.849}, "sites": [["Hf", "3f", 0.4079, 0, 0], ["Fe", "3g", 0.7431, 0, 0.5], ["Sb", "1a", 0, 0, 0], ["Sb", "2d", "1/3", "2/3", 0.5]], "relaxed_in": "r²SCAN", "starting_structure": "a guess, made by putting other elements into a known structure and scaling its cell"}, "values": {"sites": {"Hf": {"Vzz_1e21_V_per_m2": 7.17, "asymmetry": 0.72, "isotope": "177Hf", "quadrupole_coupling_size_MHz": 584, "highest_NQR_line_MHz": 118}, "Fe": {"Vzz_1e21_V_per_m2": -1.06, "asymmetry": 0.84}, "Sb1": {"Vzz_1e21_V_per_m2": 1.49, "asymmetry": 0.85, "Vzz_axis": "along c", "isotope": "121Sb", "quadrupole_coupling_size_MHz": 19.6, "highest_NQR_line_MHz": 5.3}, "Sb2": {"Vzz_1e21_V_per_m2": -6.69, "asymmetry": 0.26, "Vzz_axis": "along c", "isotope": "121Sb", "quadrupole_coupling_size_MHz": 87.8, "highest_NQR_line_MHz": 26.0}}}, "ground_state": {"method": "r²SCAN", "program": "dft", "energy_above_hull_meV_per_atom": 153, "magnetic_order": "antiferromagnetic"}, "notes_on_the_results": {"notes": ["By Löwdin's projections, Sb1's p orbital along the axis of Vzz holds 1.29 electrons, and the two across it 1.28 each on average; Sb2's p orbital along the axis of Vzz holds 1.26 electrons, and the two across it 1.25 each on average. These counts move charge from anions to cations, so they compare only between sites with like neighbours, and to about 0.03 electron. In our tests an imbalance of under 0.2 electron followed the gradient poorly.", "At Hf and Fe, a coarser mesh of k-points may change the gradient by up to a quarter, or by 0.04 × 10²¹ V/m² where it is small.", "The gradients are those of the magnetic state, whose order, uneven filling of the orbitals or slight distortion can give a site a gradient or an asymmetry that the structure's symmetry forbids. Where it makes a site's atoms differ, the largest is given. Vzz runs from +6.18 to +7.17 at Hf and from −1.06 to +0.73 at Fe. An NQR line leaves out the hyperfine field of that order, which would split it.", "Where the asymmetry is near 1, Vzz's sign and axis say little.", "The remaining notes are on the crystal's structure and ground state.", "Another structure of this formula, one from OQMD in space group F-43m, lies 71 meV per atom below the crystal.", "A non-collinear magnetic order, of which none was calculated, is likely to be lower.", "In its magnetic order, a distortion strains the crystal by up to 0.3% and shifts atoms by up to 0.05 Å, which is averaged out in the structure that is given."]}, "run_times": {"this_property": ["r²SCAN single point with electric field gradients, 2 runs (18 atoms, spin-polarised): 1.7 min (270 k-points) and 2.4 min (560 k-points) on 16 vCPUs (AMD EPYC).", "r²SCAN single point (18 atoms, 270 k-points, spin-polarised): 1.8 min on 16 vCPUs (AMD EPYC).", "Together these used 94 vCPU-minutes."]}}